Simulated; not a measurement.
{"formula": "Ca2NiIr3Sb4", "space_group": "P-4m2", "property": "relaxed structure and formation energy", "method": {"name": "r²SCAN", "program": "our DFT code", "known_error": "On compounds other than oxides and halides in our tests, it missed measured formation enthalpies by 0.06 eV per atom and volumes by 1.6% on average. Its competing phases and elements may have used any of our builds. Put on one zero, their energies agreed within 0.13 meV per atom in nine of ten, but about one magnetic run in fifty ended in another state."}, "notes": ["A learned potential took the relaxation's first steps, and DFT finished it. No distortion of lower symmetry was looked for, except any that an order of spins or orbitals brings, so the crystal may be unstable against one.", "The values with spin–orbit coupling rest on a further run, with no atom moved. All the others leave it out. In our tests on six compounds, our DFT code and VASP differed by 0.01 eV per atom on average in the coupling's effect on the formation energy.", "The hull is built from a list of measured and predicted phases of these elements, in the same method. Most of those were relaxed by a learned potential and then loosely by DFT, which in a few left the potential's cell as it was.", "In our tests the cohesive energies of 22 transition metals missed by 0.4 eV per atom on average, and a compound carries its elements' errors in proportion.", "The states at the Fermi level are averaged over about 0.1 eV.", "A label such as Ir1 counts that element's sites, in the structure's order.", "Our list of phases has no other structure of this formula, so none was compared."], "structure": {"cell": {"a": 4.513, "c": 10.434}, "sites": [["Ca", "2g", 0, 0.5, 0.243], ["Ni", "1a", 0, 0, 0], ["Ir", "1b", 0.5, 0.5, 0], ["Ir", "2g", 0, 0.5, 0.626], ["Sb", "1c", 0.5, 0.5, 0.5], ["Sb", "1d", 0, 0, 0.5], ["Sb", "2g", 0, 0.5, 0.8741]], "relaxed_in": "r²SCAN", "before_relaxation": {"source": "a calculated one from the Alexandria database", "space_group": "P-4m2", "cell": {"a": 4.532, "c": 10.586}, "sites": [["Ca", "2g", 0, 0.5, 0.241], ["Ni", "1a", 0, 0, 0], ["Ir", "1b", 0.5, 0.5, 0], ["Ir", "2g", 0, 0.5, 0.6277], ["Sb", "1c", 0.5, 0.5, 0.5], ["Sb", "1d", 0, 0, 0.5], ["Sb", "2g", 0, 0.5, 0.874]]}}, "values": {"formation_energy_eV_per_atom": -0.521, "energy_above_hull_meV_per_atom": 84, "cohesive_energy_eV_per_atom": 4.56, "band_gap_eV": 0.0, "states_at_fermi_level_per_eV_per_atom": 0.51, "unenhanced_sommerfeld_coefficient_mJ_per_K2_per_mol_of_atoms": 1.2, "density_g_per_cm3": 9.4, "volume_Å3_per_atom": 21.25, "magnetic_order": "none", "formation_energy_with_spin_orbit_eV_per_atom": -0.506, "band_gap_with_spin_orbit_eV": 0.0, "states_at_fermi_level_with_spin_orbit_per_eV_per_atom": 0.49, "dimensions_of_bonding": 3, "is_polar": false, "nearest_neighbours_Å": {"Ir–Sb": 2.59, "Ni–Sb": 2.61, "Ca–Ni": 3.39}, "neighbours": {"Ca": "2 Ni at 3.39 Å, 6 Ir (2 at 3.39 and 4 at 3.47 Å) and 8 Sb (4 at 3.42 and 4 at 3.50 Å) [1 more Sb at 3.85 Å]", "Ni": "4 Sb at 2.61 Å, 4 Ir at 3.19 Å and 4 Ca at 3.39 Å", "Ir1": "4 Sb at 2.61 Å, 4 Ni at 3.19 Å and 4 Ca at 3.39 Å", "Ir2": "5 Sb (1 at 2.59 and 4 at 2.61 Å) and 4 Ca at 3.47 Å", "Sb1 and Sb2": "4 Ir at 2.61 Å, 4 Sb at 3.19 Å and 4 Ca at 3.50 Å [distorted cuboctahedron]", "Sb3": "3 Ir (1 at 2.59 and 2 at 2.61 Å), 2 Ni at 2.61 Å and 4 Ca at 3.42 Å [1 more Ca at 3.85 Å]"}, "lowest_mixture_of_other_formulas": [{"formula": "Ca4Ir7Sb6", "space_group": "Im-3m", "share_of_atoms": 0.541, "formation_energy_eV_per_atom": -0.648, "structure_is_by_analogy": true}, {"formula": "IrSb2", "space_group": "P2_1/c", "share_of_atoms": 0.232, "formation_energy_eV_per_atom": -0.434, "structure_is_from": "the Materials Project"}, {"formula": "Ca4Sb3", "space_group": "Pbam", "share_of_atoms": 0.127, "formation_energy_eV_per_atom": -1.208, "structure_is_by_analogy": true}, {"formula": "Ni", "share_of_atoms": 0.1}], "energy_above_that_mixture_meV_per_atom": 84}, "notes_on_the_results": {"notes": ["The formation energy is relative to fcc Ca, ferromagnetic fcc Ni, fcc Ir and rhombohedral Sb.", "No lower state came from starting with parallel or opposed spins. The first, coarse run had moments, which died in the relaxation."]}, "run_times": {"relaxation_and_ground_state": ["The learned potential PET-OMat, first guess at the structure, which DFT may not use (10 atoms): 9 s on 4 vCPUs (AMD EPYC).", "Our DFT code, r²SCAN single point, 8 runs: from 15 s (10 atoms, 144 k-points, light settings) to 3.8 min (20 atoms, 72 k-points, spin-polarised, light settings) on 4 vCPUs (Intel Xeon), summing to 8.3 min.", "Our DFT code, r²SCAN single point (20 atoms, 72 k-points, spin-polarised, light settings): 39 s on 16 vCPUs (Intel Xeon).", "Our DFT code, r²SCAN relaxation, 3 runs (10 atoms): from 11 s (432 k-points, 6 steps) to 22 s (192 k-points, spin-polarised, 5 steps) on 16 vCPUs, summing to 46 s.", "Our DFT code, r²SCAN single point with band energies (10 atoms, 216 k-points, bands at 121 k-points): 20 s on 16 vCPUs (Intel Xeon).", "Our DFT code, r²SCAN single point with density of states (10 atoms, 147 k-points, 1,176-point k-mesh for the density of states): 14 s on 16 vCPUs (Intel Xeon).", "Our DFT code, r²SCAN+SOC single point with density of states (10 atoms, 147 k-points, 1,176-point k-mesh for the density of states): 27 s on 16 vCPUs (AMD EPYC).", "Together these used 73 vCPU-minutes."]}}